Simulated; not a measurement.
{"formula": "C20H22Br2I2N8O4S2", "space_group": "P-1", "property": "Bader charges", "method": {"name": "r²SCAN+rVV10, with Bader's analysis of the density", "program": "our DFT code", "known_error": "In our tests on over 100 crystals, our DFT code's and VASP's mean charges of an element differed by 0.01 e in the median, and by about 0.3 e at most, in perchlorates, where our DFT code's match a calculation with all the electrons."}, "notes": ["Sites are numbered by element in the order of the structure's list, and are given only where an element's atoms differ by 0.05 e or more.", "A Bader charge is not an oxidation state: in a salt it's usually smaller, and in an alloy it also counts how the atoms share the space.", "Our own script averages the atoms' charges, and gives any maximum of the density on a bond between two like atoms of a non-metal or metalloid to those atoms.", "The values leave out spin–orbit coupling.", "The remaining notes are on the crystal's structure and ground state.", "In a crystal of molecules, the gap in r²SCAN+rVV10 was typically 35 to 45% narrower than by G₀W₀ in our tests.", "With spin–orbit coupling a gap in r²SCAN+rVV10 is usually too narrow, so it needn't be nearer the real one than the gap without."], "structure": {"cell": {"a": 5.666, "b": 11.58, "c": 12.349, "alpha": 117.3, "beta": 92.01, "gamma": 104.48}, "sites": [["C", "2i", 0.0088, 0.2851, 0.019], ["C", "2i", 0.0133, 0.7466, 0.105], ["C", "2i", 0.173, 0.6965, 0.1443], ["C", "2i", 0.2299, 0.263, 0.3392], ["C", "2i", 0.2649, 0.5913, 0.9415], ["C", "2i", 0.2705, 0.593, 0.6163], ["C", "2i", 0.3023, 0.3575, 0.2979], ["C", "2i", 0.3433, 0.684, 0.5716], ["C", "2i", 0.4079, 0.2446, 0.4043], ["C", "2i", 0.448, 0.5724, 0.6804], ["H", "2i", 0.0881, 0.1917, 0.8322], ["H", "2i", 0.0369, 0.2054, 0.3219], ["H", "2i", 0.1295, 0.2458, 0.0543], ["H", "2i", 0.0783, 0.5359, 0.6006], ["H", "2i", 0.1471, 0.0978, 0.4265], ["H", "2i", 0.1646, 0.3789, 0.2525], ["H", "2i", 0.2071, 0.711, 0.237], ["H", "2i", 0.21, 0.6983, 0.5173], ["H", "2i", 0.3789, 0.2024, 0.548], ["H", "2i", 0.411, 0.5785, 0.0901], ["H", "2i", 0.4355, 0.0795, 0.4214], ["O", "2i", 0.1, 0.3692, 0.6664], ["O", "2i", 0.4679, 0.632, 0.309], ["N", "2i", 0.11, 0.6388, 0.9002], ["N", "2i", 0.2949, 0.6208, 0.063], ["N", "2i", 0.335, 0.1496, 0.4522], ["N", "2i", 0.3997, 0.5145, 0.8732], ["S", "2i", 0.3548, 0.4452, 0.7251], ["I", "2i", 0.4128, 0.0036, 0.8955], ["Br", "2i", 0.2705, 0.0226, 0.6487]], "relaxed_in": "r²SCAN+rVV10", "starting_structure": "a measured one from the Crystallography Open Database"}, "values": {"mean_charges_e": {"C": 0.28, "H": 0.26, "O": -1.39, "N": -1.34, "S": 3.2, "I": -0.08, "Br": -0.67}, "charges_of_unlike_sites_e": {"C1": 0.59, "C2": 0.03, "C3": 0.48, "C4": 0.01, "C5": 1.65, "C6": 0.01, "C7": -0.01, "C8": 0.01, "C9": 0.26, "C10": -0.19, "H1": 0.13, "H2": 0.1, "H3": 0.09, "H4": 0.1, "H5": 0.48, "H6": 0.13, "H7": 0.19, "H8": 0.11, "H9": 0.52, "H10": 0.53, "H11": 0.48, "N1": -1.26, "N2": -1.35, "N3": -1.18, "N4": -1.55}, "mean_basin_volumes_Å3": {"C": 9.9, "H": 4.6, "O": 17.4, "N": 14.4, "S": 5.5, "I": 48.3, "Br": 41.0}}, "ground_state": {"method": "r²SCAN+rVV10", "program": "our DFT code", "energy_above_hull_meV_per_atom": 239, "magnetic_order": "none"}, "notes_on_the_results": {"notes": ["The basins leave out 2% of the cell, where the density is under 0.001 electrons per bohr³."]}, "run_times": {"this_property": ["Our DFT code, r²SCAN+rVV10 single point with Bader charges (60 atoms, 60 k-points): 34 s on 16 vCPUs (AMD EPYC)."]}}